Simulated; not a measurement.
{"formula": "NaBiCo2F8", "space_group": "Cmmm", "property": "band gap", "method": {"name": "HSE06, without phonons or spin–orbit coupling, but for the values that name the coupling", "program": "dft", "known_error": "In our tests on 44 magnetic insulators of 3d metals, HSE06 missed the measured gap, mostly an edge of absorption, by 0.7 eV on average, and was usually too wide."}, "notes": ["Whether the gap is direct is judged in the zone of the magnetic cell, which is twice as large as the crystal's primitive cell and folds its bands.", "Excitations within a partly filled d shell can absorb light far below this gap.", "That is with the moments along c, and is only an estimate, since a magnet's band edges may be other states in the two methods.", "The remaining notes are on the crystal's structure and ground state.", "r²SCAN+U can choose the wrong magnetic order, or give one to a crystal that really has none."], "structure": {"cell": {"a": 7.069, "b": 7.109, "c": 6.648}, "sites": [["Na", "2a", 0, 0, 0], ["Bi", "2d", 0, 0, 0.5], ["Co", "4l", 0, 0.5, 0.2354], ["F", "4i", 0, 0.3188, 0], ["F", "4j", 0, 0.3224, 0.5], ["F", "8o", 0.2154, 0, 0.2509]], "relaxed_in": "r²SCAN+U (U = 2.3 eV on Co)", "starting_structure": "a calculated one from the Alexandria database"}, "values": {"band_gap_eV": 4.9, "gap_type": "direct", "least_direct_gap_eV": 4.9, "band_gap_with_spin_orbit_eV": 4.37, "sizes_of_the_largest_moments_within_atomic_spheres_μB": {"Co": 2.65}}, "ground_state": {"method": "r²SCAN+U", "program": "dft", "energy_above_hull_meV_per_atom": 72, "band_gap_eV": 3.87, "band_gap_with_spin_orbit_eV": 3.34, "magnetic_order": "antiferromagnetic"}, "notes_on_the_results": {"notes": ["The gap with spin–orbit coupling is HSE06's, less the 0.53 eV that the coupling takes from the gap in r²SCAN+U on this structure."]}, "run_times": {"this_property": ["HSE06 single point with band energies (24 atoms, 16 k-points, bands at 3 k-points, spin-polarised): 50 s on 16 vCPUs (Intel Xeon)."]}}